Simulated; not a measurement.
{"step": "C2H6* → C2H5* + H*", "face": "θ-CuAl₂(001)", "about": "Part of a network of reactions for the thermal atomic layer deposition of CuAl2 on itself. The slab was cut from the crystal at rev-vdW-DF2's lattice (a = 6.044, c = 4.870 Å), and is 7.1 Å thick, with its lowest 55% of atoms held and Al outermost. In rev-vdW-DF2 it had the lowest surface energy of 29 endings of 9 low-index faces that aren't polar, each in its smallest cell, at chemical potentials midway between those of the film's equilibria with its two neighbouring solids. In rev-vdW-DF2's tests of this slab with Cl, CO and an adatom, a finer k-mesh than the energies' moved an energy of adsorption by up to 0.07 eV (5.8%), a wider cell (where the site was the same) by 0.02 eV (1.8%), and more held layers by 0.10 eV (8.0%), where the percentages are of those energies' mean size. The film is taken to be this form of the crystal, though it may grow in another, or be amorphous.", "method": "Plane-wave PAW DFT in our DFT code. rev-vdW-DF2 made the structures and vibrations, from starts that learned potentials proposed, and r²SCAN+rVV10, optB88-vdW and RPBE are single points on those structures. optB88-vdW is close kin to rev-vdW-DF2, so their agreement shows little, and RPBE has no dispersion, so it binds large fragments too weakly. A star marks what is adsorbed. Each fragment is alone in its cell on a clean face, where a film that grows is crowded and rough. Energies are electronic, with no zero-point energy unless they say so. The slab is Al64Cu24, with its lowest 48 atoms held, in a cell of 1.46 nm² by 25 Å, with a dipole correction. Its k-mesh is 3×3 for structures and 3×3 for energies, which are extrapolated from a Gaussian smearing of 0.2 eV. Each energy had a search for lower electronic states. rev-vdW-DF2's also tested for a magnet, and the other methods have spin only where it found one. Wavenumbers are with the slab held still, so by the reduced mass the stretch of a bond to one of its atoms is too low, by up to about half where that atom is much the lighter. Reactants and products are each at their lowest found, and apart, from runs that aren't among those timed here. Free molecules and solids were relaxed in rev-vdW-DF2 too, in cells and meshes of their own, and each method has one cutoff for them and the slab. Atoms count as bonded within 1.22 times the sum of their covalent radii plus 0.1 Å, and hollows of different stacking aren't told apart.", "search": "The learned potential PET-MAD began 18 scans and 40 guesses with the bonds half made, and refined the lowest, which it also tried at 24 other places. Another learned potential climbed from 32 copies of the lowest tops. DFT tried 3 of the lowest paths, and a lower one may exist. Moves between sites and conformers are taken to be faster than the step. One calculator jumped between all these structures, which is the likely cause of any warning on its trajectory's energy.", "known_errors": ["Against 15 barriers of small molecules on Ru, Rh, Ir and NiAl, derived from measurements (three are those of functionals that match molecular beams, one of them RPBE), the mean absolute error was 0.41 eV (46% of the mean size) in rev-vdW-DF2, 0.50 (55%) in r²SCAN+rVV10, 0.35 (39%) in optB88-vdW and 0.16 (18%) in RPBE. On average rev-vdW-DF2 put the 7 from the gas 0.56 eV (77%) too low, the 5 splittings on the surface 0.29 eV (31%) too low and the 3 recombinations 0.28 eV (22%) too high. In rev-vdW-DF2, 29 differences between them of over 0.2 eV (0.87 on average) were 58% off, and 86% had the right sign. So rev-vdW-DF2 missed our pass mark (0.2 eV and 25%, with differences under 50% off and 85% right in sign). RPBE met it. Trends between faces are barely tested. No measured case had a halogen, a precursor or a large ligand, or was on Mo or a silicide.", "A random 162 steps were searched again on PET-MAD alone, about three times as hard and from another seed. In rev-vdW-DF2 its top was over 0.1 eV lower (about 14% of a typical barrier) in 24, and that much higher in 11. Only 10 of the lower ones were converged saddles that lead to the products, and those were at most 0.5 eV lower.", "As a test of the program alone, VASP made r²SCAN+rVV10 single points on the same structures for 1099 steps of smaller fragments without spin. Its barriers differed from our DFT code's by a mean 0.004 eV (0.6% of their mean size), and by at most 0.03."], "outcome": "The top is a saddle that was converged on DFT's forces, with a negative curvature along its mode. DFT relaxations from its two sides gave the structures before and after it. Those could stop at 0.05 eV/Å, so either may be a shelf and no true minimum.", "top_above_the_reactants_eV": {"rev-vdW-DF2": 1.36, "r²SCAN+rVV10": 1.32, "optB88-vdW": 1.42, "RPBE": 1.58, "range": "0.26 eV, 18% of their mean size (0.10 eV without RPBE)"}, "top_above_the_free_molecule_eV": {"rev-vdW-DF2": 1.16, "r²SCAN+rVV10": 1.12, "optB88-vdW": 1.17, "RPBE": 1.67, "range": "0.55 eV, 43% of their mean size (0.05 eV without RPBE)", "signs": "agree"}, "reaction_energy_eV": {"rev-vdW-DF2": 0.25, "r²SCAN+rVV10": 0.33, "optB88-vdW": 0.17, "RPBE": 0.42, "range": "0.25 eV, 85% of their mean size (0.16 eV without RPBE)", "signs": "agree"}, "rates": {"about": "By transition-state theory, at kT/h over the highest in free energy of the top and the two sides, with no tunnelling, diffusion or count of equivalent paths. Where two fragments meet, a constant is per site, and is to be multiplied by both coverages. The adsorbate's atoms vibrate harmonically on a rigid slab, with imaginary modes and those under 50 cm⁻¹ raised to that, which understates the entropy of what is loosely bound.", "°C": [200, 300, 400], "forward": {"rev-vdW-DF2_zero_point_change_to_the_top_eV": -0.16, "rev-vdW-DF2_prefactor_over_the_top_at_300_°C_per_s": "1.0e+11", "log10_rate_constant_per_s": {"rev-vdW-DF2": [-1.8, 0.4, 2.0], "r²SCAN+rVV10": [-1.4, 0.8, 2.3], "optB88-vdW": [-2.4, -0.1, 1.6], "RPBE": [-4.2, -1.5, 0.4], "range": [2.8, 2.3, 1.9], "range_without_RPBE": [1.0, 0.9, 0.7]}}, "backward": {"rev-vdW-DF2_zero_point_change_to_the_top_eV": -0.02, "rev-vdW-DF2_prefactor_over_the_top_at_300_°C_per_s": "5.4e+12", "log10_rate_constant_per_s": {"rev-vdW-DF2": [1.0, 3.1, 4.5], "r²SCAN+rVV10": [2.4, 4.2, 5.5], "optB88-vdW": [-0.5, 1.9, 3.5], "RPBE": [0.5, 2.6, 4.1], "range": [2.9, 2.3, 2.0], "range_without_RPBE": [2.9, 2.3, 2.0]}}, "from_the_gas": {"about": "Of an ideal gas that is trapped at every collision, and then either leaves or takes this step, on 15 sites a nm².", "collisions_per_site_and_s_at_10_Pa": [15000.0, 13000.0, 12000.0], "log10_chance_per_collision": {"rev-vdW-DF2": [-13.6, -11.6, -10.1], "r²SCAN+rVV10": [-13.2, -11.2, -9.8], "optB88-vdW": [-13.7, -11.7, -10.2], "RPBE": [-19.0, -16.0, -13.9], "range": [5.8, 4.8, 4.1], "range_without_RPBE": [0.5, 0.5, 0.4]}}}, "in_rev-vdW-DF2": {"apart": {"C2H6*": "no bond to the slab", "C2H5*": "C to 1 Al", "H*": "H to 1 Al"}, "along_the_path": {"before": {"eV_against_the_top_on_the_structures_mesh": -1.38, "parting_C5–H7_Å": 1.1, "bonded": "no bond to the slab"}, "top": {"eV_against_the_top_on_the_structures_mesh": 0.0, "parting_C5–H7_Å": 1.5, "bonded": "C to 1 Al; H to 1 Al"}, "after": {"eV_against_the_top_on_the_structures_mesh": -1.19, "parting_C5–H7_Å": 2.57, "bonded": "C to 1 Al; H to 2 Al"}}, "at_the_top": {"bonds_to_the_slab_Å": {"C5–Al(s)": [2.23], "H7–Al(s)": [1.74]}, "own_bonds_Å": {"C1–H2": 1.1, "C1–H3": 1.1, "C1–H4": 1.1, "C1–C5": 1.52, "C5–H6": 1.11, "C5–H8": 1.1}, "bader_charge_e": -0.86, "bader_charges_e": {"C1": 0.03, "H2": -0.01, "H3": 0.01, "H4": -0.01, "C5": -0.4, "H6": 0.01, "H7": -0.49, "H8": 0.01}, "work_function_eV": {"clean": 4.06, "with_it": 3.88}, "largest_move_of_a_slab_atom_Å": 0.35, "wavenumbers_cm-1": "1331i 22 69 127 188 211 310 651 746 880 969 1020 1109 1191 1358 1365 1432 1439 1499 2871 2907 2964 2970 2993", "structure_Å": "C1 0.00 0.00 3.10; H2 0.15 1.01 2.69; H3 -0.19 0.10 4.18; H4 0.95 -0.55 2.98; C5 -1.14 -0.71 2.39; H6 -2.06 -0.09 2.37; H7 -0.38 -1.49 1.36; H8 -1.42 -1.67 2.86; Al(s) -1.25 -0.57 0.16"}}, "notes": ["No barrier was sought between the gas and its adsorbed state."], "run_times": ["a search for a fragment's poses with the learned potential PET-MAD (96 atoms): 162 s on 16 vCPUs (AMD EPYC).", "a search for a step's saddles with the learned potential PET-MAD (96 atoms): 808 s on 16 vCPUs (AMD EPYC).", "rev-vdW-DF2 search for a saddle and its ends in our DFT code, with the learned potential PET-MAD choosing the steps (96 atoms): 1,501 s on 16 vCPUs (AMD EPYC).", "rev-vdW-DF2 relaxation of a slab in our DFT code (88 atoms): 45 s on 16 vCPUs (AMD EPYC).", "rev-vdW-DF2 single point on a slab in our DFT code, with a search for lower electronic states, 3 runs (88 to 96 atoms): 29 to 329 s each on 16 vCPUs (AMD EPYC).", "r²SCAN+rVV10 single point on a slab in our DFT code, with a search for lower electronic states, 2 runs (88 to 96 atoms): 112 to 161 s each on 16 vCPUs (AMD EPYC).", "optB88-vdW single point on a slab in our DFT code, with a search for lower electronic states, 2 runs (88 to 96 atoms): 32 to 64 s each on 16 vCPUs (AMD EPYC).", "RPBE single point on a slab in our DFT code, with a search for lower electronic states, 2 runs (88 to 96 atoms): 34 to 63 s each on 16 vCPUs (AMD EPYC).", "searches for saddles and their ends with a learned potential, and not DFT (96 atoms): 19 s on one shared H100.", "rev-vdW-DF2 force constants of an adsorbate by finite differences in our DFT code, 2 runs (96 atoms): 600 to 909 s each on 16 vCPUs (AMD EPYC)."]}